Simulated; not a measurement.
{"formula": "CdSb", "space_group": "Pbca", "property": "the electronic and static permittivities, Born charges and optical vibrations at Γ", "method": {"name": "the dielectric response, starting from the crystal as relaxed in PBE0", "program": "our DFT code", "as_run": ["Our DFT code calculated the response to a field and the vibrations at Γ by perturbation theory in PBE0, for the relaxed crystal. The force constants come from a coarser k-mesh than usual, and are corrected by the change that r²SCAN shows between the two."], "in_general": "Perturbation theory gives the electronic permittivity and, except in most magnets, the Born charges. Where it can't take the ground state's functional, another stands in. Harmonic vibrations give the ions' part. Against measurements, r²SCAN's electronic permittivity was typically 5% off (HSE06's 2%), at worst 31% high or 66% low, and the top frequency 3%. Across 120 crystals, r²SCAN's static permittivity was typically 4% off below 20, and 21% above. Our DFT code gives the electrons' response and force constants. A repeat uses VASP. Our own scripts take slopes where runs give only forces or Berry phases, impose symmetry and sum rules, find the modes, and apply Gonze and Lee's formulas."}, "notes": ["Our DFT code calculated the response to a field and the vibrations at Γ by perturbation theory in PBE0, for the relaxed crystal. The force constants come from a coarser k-mesh than usual, and are corrected by the change that r²SCAN shows between the two."], "caution": "Some of these results are doubtful; see the notes after them.", "structure": {"cell": {"a": 6.512, "b": 8.325, "c": 8.647}, "sites": [["Cd", "8c", 0.047, 0.1215, 0.1335], ["Sb", "8c", 0.1383, 0.5729, 0.8968]], "relaxed_in": "PBE0", "starting_structure": "a measured one from the Crystallography Open Database"}, "values": {"electronic_permittivity": null, "static_permittivity": null, "refractive_index": null, "birefringence": null, "lowest_optical_vibration_at_Γ_in_cm⁻¹": null, "highest_vibration_at_Γ_without_the_longitudinal_shift_in_cm⁻¹": null, "highest_vibration_at_Γ_with_the_longitudinal_shift_in_cm⁻¹": null}, "notes_on_the_results": {"notes": ["This tool's values are printed only as calculated, and are too unsure to count as results. The response to a field didn't converge with the k-points of our usual mesh, and no finer one was run.", "Electronic permittivity ε∞, with the ions held: 15.70 along a, 13.91 along b and 14.23 along c, with a mean of 14.62. Well below the gap and above the vibrations, the mean gives a refractive index of 3.823, and the birefringence is 0.233.", "Born charges in e, as means over directions: Cd +2.34 (principal values +1.72, +2.58 and +2.72), Sb −2.34 (principal values −3.10, −2.79 and −1.13).", "Static permittivity, with the ions free and the cell held: 23.9 along a, 23.4 along b and 21.9 along c, with a mean of 23.1. Of the 8.49 that the ions add to the mean, 2.03 comes from the vibration at 30 cm⁻¹ (kinetic energy 84% Cd and 16% Sb), 1.18 from that at 54 cm⁻¹ (65% Sb and 35% Cd) and 0.92 from that at 159 cm⁻¹ (53% Cd and 47% Sb). The polar vibrations' mean frequency, weighted by what each adds and taken over inverse squares, is 50 cm⁻¹.", "Optical vibrations at Γ, without the longitudinal shift, run from 30 to 178 cm⁻¹, and number 45. The lowest one's kinetic energy is 84% Cd and 16% Sb, and the highest one's 92% Sb. With the field that a long polar wave brings, the polar vibrations reach 174 cm⁻¹ at most, so the highest frequency is still the 178 of one that isn't polar."], "on_the_method": {"caveats": ["This tool's values are printed only as calculated, and are too unsure to count as results."]}}, "run_times": {"this_calculation": ["Our DFT code, PBE0 DFPT Γ-point phonons with their ground state (16 atoms, 12 k-points): 12 min on 32 vCPUs (AMD EPYC).", "Our DFT code, r²SCAN DFPT Γ-point phonons with their ground state, 2 runs (16 atoms): 4.4 min (12 k-points) and 14 min (72 k-points) on 16 vCPUs.", "Our DFT code, PBE0 DFPT permittivity and Born charges with their ground state (16 atoms, 16 k-points): 13 min on 32 vCPUs (Intel Xeon).", "Together these used 18 vCPU-hours."]}}